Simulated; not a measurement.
{"formula": "In3AsS3", "space_group": "Cm", "property": "lattice thermal conductivity", "of": {"temperature_K": 600}, "method": {"name": "the phonons' Boltzmann equation with three-phonon, four-phonon and isotope scattering, and wave-like tunnelling between branches, on forces from r²SCAN+rVV10", "program": "The DFT code, phono3py 4.13 and FourPhonon 1.3, with our own scripts for the force constants", "known_error": "In our test of r²SCAN near 300 K on 7 crystals with such strongly damped phonons, it was typically a factor of 1.4 from the measured value, and mostly too low."}, "notes": ["The crystal is taken as perfectly ordered, and any mixing of its elements on one kind of site, as in a solid solution, would usually lower the conductivity, and greatly if their masses differ widely.", "The conductivity is a mean over directions, for the perfect lattice as it is at 0 K, whether or not that survives to this temperature.", "The force constants were fitted to the forces in 206 randomly displaced supercells, with Born charges found by perturbation theory with r²SCAN.", "The strongest bonds set the cubic forces' share, which says little of a loosely held atom.", "The carriers' medians are weighted by the heat that each mode carries, and that of the free path needn't be the product of the other two. These medians follow whichever modes still carry the heat, so more scattering can raise them.", "The carriers' speed along a direction is only its part that way, and the figures that name no direction are of the mean.", "Branches are counted from the lowest at each wavevector.", "The phonons' mesh has 1,530 wavevectors, and a listed mode's share of the heat is that of all its equivalent wavevectors together. The modes nearest Γ also stand for the longer waves that the mesh misses, so their shares, and those of the lowest frequencies, depend on the mesh. The four-phonon rates are sampled at random, so the lifetime and share of a mode that is scattered mostly that way can be far off.", "Tunnelling between branches is in the conductivity, and is left out of the shares of the heat and of the medians.", "The grains' walls are taken to scatter every phonon. The values by axis within one grain have the bulk crystal's tunnelling.", "An element's sites are numbered in the order in which the structure lists them.", "Wavevectors q are in the reciprocal axes of the conventional cell."], "caution": "Some of these results are doubtful; see the notes after them.", "structure": {"cell": {"a": 13.635, "b": 4.058, "c": 7.06, "beta": 101.59}, "sites": [["In", "2a", 0, 0, 0], ["In", "2a", 0.2192, 0, 0.7627], ["In", "2a", 0.4801, 0, 0.4857], ["As", "2a", 0.4142, 0, 0.8036], ["S", "2a", 0.1797, 0, 0.0798], ["S", "2a", 0.6669, 0, 0.5459], ["S", "2a", 0.917, 0, 0.2902]], "relaxed_in": "r²SCAN+rVV10", "starting_structure": "a calculated one, made by putting other elements into a structure from the Materials Project or the Crystallography Open Database and relaxing it with the learned potential PET-OMat"}, "values": {"conductivity_W_per_m_K": 0.98, "conductivity_by_axis_W_per_m_K": {"a": 0.91, "b": 1.4, "c": 0.71}, "principal_conductivities_W_per_m_K": [0.53, 1.0, 1.4], "isotopically_pure_conductivity_W_per_m_K": 0.98, "conductivity_in_100_nm_grains_W_per_m_K": 0.83, "conductivity_by_axis_within_one_100_nm_grain_W_per_m_K": {"a": 0.77, "b": 1.2, "c": 0.58}, "frequency_below_which_heat_is_carried_in_100_nm_grains_cm-1": {"50%": 39, "90%": 93}, "percent_of_heat_by_the_lowest_three_branches_in_100_nm_grains": 69, "lattice_thermal_diffusivity_mm2_per_s": 0.66, "isochoric_heat_capacity_MJ_per_m3_K": 1.49, "heat_carriers": {"median_free_path_nm": 9.5, "median_speed_km_per_s": 1.6, "median_lifetime_ps": 6.6, "percent_of_heat_capacity_that_carries_half_the_heat": 1.8}, "heat_carriers_along_the_best_direction": {"median_speed_km_per_s": 1.4, "median_lifetime_ps": 5.6, "percent_of_heat_capacity_that_carries_half_the_heat": 1.7}, "heat_carriers_along_the_worst_direction": {"median_speed_km_per_s": 0.9, "median_lifetime_ps": 6.5, "percent_of_heat_capacity_that_carries_half_the_heat": 0.73}, "frequency_below_which_heat_is_carried_cm-1": {"50%": 34, "90%": 87}, "percent_of_heat_by_frequency_cm-1": {"0 to 20": 24, "20 to 40": 34, "40 to 60": 19, "60 to 80": 10, "80 to 100": 6, "100 to 120": 2, "over 120": 4}, "percent_of_heat_by_branch": {"1": 33, "2": 29, "3": 12, "4": 5, "5": 3, "6": 2, "7 to 21": 16}, "modes_that_carry_the_most_heat": [{"branch": 3, "at": "q = (0, 0, 1/9)", "equivalent_wavevectors": 2, "frequency_cm-1": 18, "speed_km_per_s": 3.4, "lifetime_ps": 35, "percent_of_heat": 2.7}, {"branch": 1, "at": "q = (1/5, 1/17, 0)", "equivalent_wavevectors": 4, "frequency_cm-1": 11, "speed_km_per_s": 2.2, "lifetime_ps": 50, "percent_of_heat": 2.5}, {"branch": 3, "at": "q = (0, 1/17, 0)", "equivalent_wavevectors": 2, "frequency_cm-1": 20, "speed_km_per_s": 3.8, "lifetime_ps": 20, "percent_of_heat": 1.7}, {"branch": 1, "at": "q = (1/5, 1/17, −1/9)", "equivalent_wavevectors": 4, "frequency_cm-1": 15, "speed_km_per_s": 2.1, "lifetime_ps": 32, "percent_of_heat": 1.4}, {"branch": 1, "at": "q = (0, 1/17, 1/9)", "equivalent_wavevectors": 4, "frequency_cm-1": 10, "speed_km_per_s": 1.7, "lifetime_ps": 47, "percent_of_heat": 1.4}, {"branch": 2, "at": "q = (0, 1/17, 0)", "equivalent_wavevectors": 2, "frequency_cm-1": 11, "speed_km_per_s": 2.6, "lifetime_ps": 34, "percent_of_heat": 1.4}, {"branch": 2, "at": "q = (1/5, 1/17, −1/9)", "equivalent_wavevectors": 4, "frequency_cm-1": 19, "speed_km_per_s": 2.2, "lifetime_ps": 28, "percent_of_heat": 1.3}, {"branch": 2, "at": "q = (1/5, 0, −1/9)", "equivalent_wavevectors": 2, "frequency_cm-1": 14, "speed_km_per_s": 2.4, "lifetime_ps": 35, "percent_of_heat": 1.3}], "heat_capacity_weighted_anharmonic_linewidth_percent_of_frequency": 7.1, "that_linewidth_without_four_phonon_scattering_percent": 2.3, "cubic_forces_at_classical_thermal_displacements_percent_of_harmonic": 27, "four_phonon_percent_of_heat_carrying_phonons_scattering": 48, "tunnelling_percent_of_conductivity": 13}, "ground_state": {"method": "r²SCAN+rVV10", "program": "dft", "energy_above_hull_meV_per_atom": 73, "magnetic_order": "none"}, "notes_on_the_results": {"notes": ["The direction of the lowest principal value lies 26° from the normal to a and b.", "The conductivity would be 175% higher without four-phonon scattering, and 1% lower in the relaxation-time approximation. The rise without four-phonon scattering is more than those collisions' share suggests, partly since it rests on modes with little other scattering, which are sampled coarsely.", "Our own correction for the longest sound waves, which phono3py's mesh samples poorly, gives 8% of the conductivity.", "Tunnelling isn't calculated again for the mean values without four-phonon scattering, with one isotope of each element and in grains, but is held at 0.13 W/(m K).", "By the fitted force constants, the lowest optical mode at Γ is 29 cm⁻¹, moving the atoms mostly along b, with 44% of its kinetic energy on In (29% on In1 and 15% on In2), 43% on S (39% on S1) and 13% on As; and the lowest mode of the waves that double the cell, at q = (0, 0, 1/2), is 21 cm⁻¹, moving the atoms mostly along a, with 71% of its kinetic energy on In (26% on In2 and 24% on In3), 16% on As and 13% on S. Under 40 cm⁻¹ the fit can be off by tens of cm⁻¹, and can hide a weak instability.", "At 600 K its phonons are strongly damped. Heat then also shifts their frequencies, which is left out, and can change the value by a third or more.", "A separate calculation of its harmonic spectrum, by frozen waves, found no imaginary mode at its own wavevectors.", "The remaining notes are on the crystal's structure and ground state.", "At its size, the gap in r²SCAN+rVV10 is typically 20 to 40% too narrow, by our tests, and can be under half the real one."]}, "run_times": {"this_property": ["Drawing of randomly displaced supercells: 2 s on 4 vCPUs (AMD EPYC).", "r²SCAN+rVV10 single point, 124 runs: from 8 s (35 atoms, 6 k-points) to 24 s (35 atoms, 3×3×3 k-mesh) on 16 vCPUs (AMD EPYC), summing to 25 min.", "r²SCAN+rVV10 single point, 86 runs: from 10 s (21 atoms, 2×2×2 k-mesh) to 32 s (28 atoms, 2×2×2 k-mesh) on 4 vCPUs (AMD EPYC), summing to 29 min.", "r²SCAN DFPT permittivity and Born charges with their ground state (7 atoms, 128 k-points, further k-points of its own for the field's response): 1.7 min on 16 vCPUs (AMD EPYC).", "phono3py and FourPhonon, phonon Boltzmann transport with three-phonon scattering and randomly sampled four-phonon processes, after a fit of force constants to given forces (7 atoms, 1,530 three-phonon q-points): 5.8 min on 16 vCPUs (AMD EPYC).", "Together these used 11 vCPU-hours."]}}